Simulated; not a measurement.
{"formula": "RaCrS2", "space_group": "P4/nmm", "property": "relaxed structure and formation energy", "method": {"name": "r²SCAN+rVV10", "program": "dft", "known_error": "On compounds with a large volume per atom in our tests, it missed measured formation enthalpies by 0.06 eV per atom and volumes by 1.7% on average."}, "notes": ["DFT took every step of the relaxation. No distortion of lower symmetry was looked for, except any that an order of spins or orbitals brings, so the crystal may be unstable against one.", "The values with spin–orbit coupling rest on a further run, with no atom moved and the spins started along c. All the others leave it out.", "The hull is built from a list of measured and predicted phases of these elements, in the same method. Most of those were relaxed by a learned potential and then loosely by DFT, which in a few left the potential's cell as it was.", "In our tests the cohesive energies of 22 transition metals missed by 0.4 eV per atom on average, and a compound carries its elements' errors in proportion.", "A label such as S1 counts that element's sites, in the structure's order.", "The formation energy is relative to bcc Ra, antiferromagnetic bcc Cr and orthorhombic S₈.", "Our list of phases has no other structure of this formula, so none was compared.", "Nearly all the compounds of Ra from which the hull is built are copies of like elements' compounds, so a missing competing phase is likelier than usual.", "Radium has no stable isotope, so this crystal is radioactive.", "r²SCAN+rVV10 can give a metal moments that are too large, or that the real one lacks, and can choose the wrong order."], "caution": "Some of these results are doubtful; see the notes after them.", "values": {"formation_energy_eV_per_atom": -1.619, "energy_above_hull_meV_per_atom": 0, "cohesive_energy_eV_per_atom": 4.51, "band_gap_eV": 0.0, "states_at_fermi_level_per_eV_per_atom": 0.1, "unenhanced_sommerfeld_coefficient_mJ_per_K2_per_mol_of_atoms": 0.23, "density_g_per_cm3": 5.67, "volume_Å3_per_atom": 25.04, "magnetic_order": "antiferromagnetic", "kind_of_order_is_decided_in_this_method": false, "net_moment_μB_per_formula_unit": 0.0, "formation_energy_with_spin_orbit_eV_per_atom": -1.618, "band_gap_with_spin_orbit_eV": 0.0, "states_at_fermi_level_with_spin_orbit_per_eV_per_atom": 0.1, "dimensions_of_bonding": 3, "is_polar": false, "nearest_neighbours_Å": {"Cr–S": 2.43, "Ra–S": 3.2}, "neighbours": {"Ra": "9 S (1 at 3.20, 4 at 3.31 and 4 at 3.68 Å) and 1 Cr at 3.62 Å", "Cr": "5 S (1 at 2.43 and 4 at 2.45 Å) [CrS₅ square pyramid]", "S1": "4 Cr at 2.45 Å and 4 Ra at 3.68 Å", "S2": "1 Cr at 2.43 Å and 5 Ra (1 at 3.20 and 4 at 3.31 Å)"}, "shortest_distances_of_other_pairs_Å": {"Cr–Cr": 3.63}, "lowest_mixture_of_other_formulas": [{"formula": "RaCr4S7", "space_group": "P2_1/c", "share_of_atoms": 0.5, "formation_energy_eV_per_atom": -1.313, "structure_is_by_analogy": true}, {"formula": "RaS", "space_group": "Fm-3m", "share_of_atoms": 0.417, "formation_energy_eV_per_atom": -2.289, "structure_is_by_analogy": true}, {"formula": "Cr", "share_of_atoms": 0.083}], "energy_above_that_mixture_meV_per_atom": -9}, "structure": {"origin_choice": 2, "cell": {"a": 4.655, "c": 9.243}, "sites": [["Ra", "2c", 0.25, 0.25, 0.3084], ["Cr", "2c", 0.25, 0.25, 0.9173], ["S", "2a", 0.75, 0.25, 0], ["S", "2c", 0.25, 0.25, 0.6545]], "relaxed_in": "r²SCAN+rVV10", "before_relaxation": {"source": "a calculated one, made by putting other elements into a structure from the Materials Project or the Crystallography Open Database, with its cell estimated from like compounds, by learned potentials and a fit to DFT's volumes", "space_group": "P4/nmm", "origin_choice": 2, "cell": {"a": 4.681, "c": 9.345}, "sites": [["Ra", "2c", 0.25, 0.25, 0.3111], ["Cr", "2c", 0.25, 0.25, 0.9168], ["S", "2a", 0.75, 0.25, 0], ["S", "2c", 0.25, 0.25, 0.6518]]}}, "notes_on_the_results": {"notes": ["The states at the Fermi level are averaged over about 0.1 eV. Its bands overlap so little that this average may be what gives it most of them, so they and the Sommerfeld coefficient are only rough.", "Through its 9 S, Ra shares faces with 4 Ra and 5 Cr, edges with 8 Ra, and corners with 4 Ra and 5 Cr. Through its 5 S, Cr shares faces with 5 Ra, edges with 4 Cr, and corners with 5 Ra and 4 Cr (Cr–S–Cr 144°).", "The relaxed crystal is itself among the listed phases, one built by analogy with a form of BaCrS₂.", "The magnetic order is undecided, since the lowest states are too close to rank with confidence.", "The Cr ions lie on a symmetry axis and, by a rough count from the net moment, may have their d level partly filled, and no run started from a Jahn–Teller distortion that alternates from ion to ion. So r²SCAN+rVV10 could have missed a gap that needs such a distortion, or an order of the orbitals or charges.", "It has no gap, as the valence and conduction bands overlap, by at least 0.08 eV.", "With spin–orbit coupling it has no gap, as the valence and conduction bands overlap by at least 0.08 eV. Without it there is none, as they overlap by at least 0.08 eV. The two overlaps come from different k-points, so a change in them needn't all be the coupling's.", "Its bands, in r²SCAN+rVV10, touch or overlap only slightly, and that functional can close a real gap."]}, "run_times": {"relaxation_and_ground_state": ["r²SCAN+rVV10 single point, 4 runs (8 atoms, spin-polarised): from 34 s (75 k-points) to 50 s (216 k-points, light settings) on 4 vCPUs (Intel Xeon), summing to 2.8 min.", "r²SCAN+rVV10 single point, 9 runs (spin-polarised): from 14 s (8 atoms, 360 k-points, light settings) to 58 s (32 atoms, 90 k-points, light settings) on 16 vCPUs, summing to 4.4 min.", "r²SCAN+rVV10 relaxation, 2 runs (8 atoms, spin-polarised): 34 s (192 k-points, 3 steps) and 56 s (100 k-points, 6 steps) on 16 vCPUs (AMD EPYC).", "r²SCAN+rVV10 single point with band energies, 4 runs (16 atoms, 256 k-points, spin-polarised): from 34 s (bands at 15 k-points) to 2.3 min (bands at 209 k-points) on 16 vCPUs, summing to 4.2 min.", "r²SCAN+rVV10 single point with density of states (16 atoms, 50 k-points, 400-point k-mesh for the density of states, spin-polarised): 38 s on 16 vCPUs (AMD EPYC).", "r²SCAN+rVV10+SOC single point with density of states (16 atoms, 50 k-points, 400-point k-mesh for the density of states): 4.2 min on 16 vCPUs (AMD EPYC).", "r²SCAN+rVV10+SOC single point with band energies (16 atoms, 50 k-points, bands at 13 k-points): 4.8 min on 16 vCPUs (AMD EPYC).", "Together these used 5.5 vCPU-hours."]}}